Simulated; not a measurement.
{"formula": "GaF3", "space_group": "R-3c", "property": "point defect", "of": {"defect": "V on Ga's site"}, "method": {"name": "r²SCAN supercell at one k-point, searched from several starting structures in PBEsol, corrected for its size, and set against HSE06's band edges", "program": "VASP 6.6.1, with our DFT code for the band edges and the permittivity, and pydefect 0.10.1 for the correction", "known_error": "Twenty-nine levels of Ti to Cu, nearly all in tetrahedral semiconductors, were 0.2 eV from measured ones on average, but both in gaps of over 3.5 eV were 0.8 too high; formation energies were 0.5 eV off for Schottky and Frenkel pairs, nearly all in halides, and a like calculation of neutral oxygen vacancies was 0.8 eV off."}, "notes": ["Charges from +2 to −2 were calculated, in a supercell of 64 atoms whose images lie 9.9 Å apart. There, at one mean-value k-point, away from Γ, VASP relaxed 22 defect structures with PBEsol, and then, with r²SCAN, the best at each charge that the defect held. A relaxation stops, often at its first step in the second functional, once it is predicted to gain under 4 meV more in the first or 8 meV in the second, and that gain is counted. One that runs out of steps may have up to 50 meV left. The size correction (after Kumagai and Oba) uses a static permittivity of 5.8 to 6.6 by axis.", "Only the nearest neighbours are listed, so longer bonds may be left out.", "The remaining notes are on the crystal's structure and ground state.", "The gap of a halide in r²SCAN is typically 25 to 35% too narrow, by our tests."], "caution": "Some of these results are doubtful; see the notes after them.", "structure": {"cell": {"a": 4.936, "c": 13.1}, "sites": [["Ga", "6b", 0, 0, 0], ["F", "18e", 0.3805, 0, 0.25]], "relaxed_in": "r²SCAN", "starting_structure": "a measured one from the Crystallography Open Database"}, "values": {"stable_charges": null, "transition_levels": null, "formation_energy_with_fermi_level_at_valence_band_top_eV": null, "formation_energy_with_fermi_level_in_mid_gap_eV": null}, "ground_state": {"method": "r²SCAN", "program": "our DFT code", "energy_above_hull_meV_per_atom": 0, "magnetic_order": "none"}, "notes_on_the_results": {"notes": ["The band edges are HSE06's, by our DFT code, 7.7 eV apart. Aligned by the mean electrostatic potential, HSE06's valence-band top lies 1.13 eV below r²SCAN's, and its conduction-band bottom 0.41 eV above r²SCAN's, whose gap is 6.21 eV with the supercell's settings. Unless it is said below, a deep level stays put while those edges move, so its depth changes by that edge's shift.", "The defect's levels aren't settled, since at a charge of +2 a run didn't finish or didn't settle.", "The study goes on without counting those runs of the defect, so none of the numbers below is settled. As the Fermi level rises through the gap, the defect's charge goes from +2 to +1, then 0, then −1. (+2/+1) lies 2.39 eV above the valence-band top and 5.36 eV below the conduction-band bottom. (+1/0) lies 4.12 eV above the valence-band top and 3.63 eV below the conduction-band bottom. (0/−1) lies 7.24 eV above the valence-band top and 0.51 eV below the conduction-band bottom.", "At a charge of +2, it has 6 F at 1.80 Å, where Ga had 6 F at 1.89 Å. At a charge of +1, with one unpaired electron and 96% of the atoms' spin on one V, it has 6 F at 1.84 to 1.87 Å, where Ga had 6 F at 1.89 Å. At a charge of 0, with two unpaired electrons and 97% of the atoms' spin on one V, it has 6 F at 1.94 Å, where Ga had 6 F at 1.89 Å. At a charge of −1, with three unpaired electrons and 96% of the atoms' spin on one V, it has 6 F at 2.02 Å, where Ga had 6 F at 1.89 Å.", "Formation energy, not settled: −0.18 eV with the Fermi level in mid-gap (−6.44 eV at the valence-band top and −0.44 eV at the conduction-band bottom), under the conditions of growth that favour the defect most, with chemical potentials, counted from the elements at 0 K, of −1.52 eV for V and 0.00 eV for Ga, in equilibrium with solid VF₃ from the Materials Project. Where the energy is below zero, the defect would form until it had moved the Fermi level.", "At a charge of 0 the defect can capture a hole from the valence-band top, which frees 4.12 eV. Its luminescence isn't settled, since its levels aren't, so these numbers are only for information. The atoms then move, by 1.6 amu^½ Å in mass-weighted distance, and give 1.49 eV to phonons, so the emission peaks at 2.63 eV. Of that relaxation, 0.63 eV is the correction for the cell's size, mostly for the ions' polarisation beyond it. The motion and its forces are only those within the cell. By the forces that set off that motion, the phonons' mean energy is 71 meV, and so the Huang–Rhys factor is 21. That makes the band 0.77 eV wide at half its height in the cold, and 0.82 eV at 300 K. The two states' parabolas cross 1.2 eV up, which is the classical barrier to capture without light. Any error in HSE06's gap passes into these energies.", "At a charge of +2 at least one starting structure didn't settle, or rearranged the whole cell, and is left out. Where V has a partly filled d or f shell, its levels are less sure, since r²SCAN misplaces such a shell."]}, "run_times": {"this_property": ["Our DFT code, r²SCAN single point (8 atoms, 100 k-points): 3 s on 4 vCPUs (AMD EPYC 9R45).", "Our DFT code, HSE06 single point with band energies (8 atoms, 4×4×4 k-mesh, bands at 2 k-points): 14 s on 16 vCPUs (Intel Xeon).", "Our DFT code, r²SCAN single point with band energies (8 atoms, 6×6×6 k-mesh, bands at 4 k-points): 5 s on 4 vCPUs (Intel Xeon).", "Our DFT code, r²SCAN DFPT Γ-point phonons, permittivity and Born charges with their ground state (8 atoms, 100 k-points, further k-points of its own for the field's response): 25 s on 4 vCPUs (AMD EPYC).", "pydefect, finite-size charge corrections, 22 runs: 1 to 3 s each on 4 vCPUs (AMD EPYC), summing to 47 s.", "Its runs, timed or not, include those on the perfect crystal, and any on an element, but not those behind its hull of competing phases."]}}